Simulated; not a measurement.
{"formula": "NbV8Al2", "space_group": "C2/m", "property": "magnetic moments under pressure", "method": {"name": "r²SCAN, from cells of slightly less and more volume with the shape and atoms relaxed, at 0 K", "program": "dft", "known_error": "In our tests of r²SCAN on three strongly magnetic metals, the net moment's fall with pressure was within 12% of the measured one in two of them, but three times too small in YFe₂, and in 29 crystals whose d ln m/d ln V was 1 or more, another meta-GGA found no magnetic order in half, and typically differed by a factor of two in the rest."}, "notes": ["r²SCAN can give V, Cr or Mn moments that are too large, or that the real metal lacks, and may then make it far too soft. In one test, on ten metals in which a third or more of the atoms were of those elements and had at least 1 μB, three bulk moduli were 24 to 43% below the measured ones, and the rest within 18%.", "The remaining notes are on the crystal's structure and ground state.", "r²SCAN can give a metal moments that are too large, or that the real one lacks, and can choose the wrong order."], "structure": {"cell": {"a": 14.433, "b": 4.222, "c": 5.193, "beta": 89.63}, "sites": [["Nb", "2a", 0, 0, 0], ["V", "4i", 0.0922, 0, 0.4538], ["V", "4i", 0.1789, 0, 0.9275], ["V", "4i", 0.3591, 0, 0.8139], ["V", "4i", 0.4578, 0, 0.2722], ["Al", "4i", 0.2763, 0, 0.3545]], "relaxed_in": "r²SCAN", "starting_structure": "a calculated one from the Alexandria database"}, "values": {"log_moment_slope_with_log_volume": 5.94, "hydrostatic_bulk_modulus_GPa": 122}, "ground_state": {"method": "r²SCAN", "program": "dft", "energy_above_hull_meV_per_atom": 125, "magnetic_order": "antiferromagnetic"}, "notes_on_the_results": {"notes": ["With 2% less and more volume (steps of 0.02 in ln V), and the shape and atoms relaxed, in the same magnetic order, the pressure changes by +2.50 and −2.37 GPa, which is a bulk modulus of 122 GPa. Each 1% of volume changes a by 0.24%, b by 0.42% and c by 0.34%, and the angles too.", "The integral of the spin density's size, which is 0.88 μB per atom, changes by −12.31% when squeezed and by +11.46% when stretched, so d ln m/d ln V is 5.94."]}, "run_times": {"this_property": ["r²SCAN relaxation in a fixed cell, 9 runs (22 atoms, 288 k-points, spin-polarised): from 2.4 min to 8.3 min (both of those: 4 steps) on 16 vCPUs, summing to 49 min."]}}